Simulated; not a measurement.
{"fragment": "Ta((CH3)3CN)(N(CH3)2)(NH3)", "formula": "TaC6H18N3", "face": "ε-TaN(10-11)", "about": "Part of a network of reactions for the thermal atomic layer deposition of TaN on itself. The slab was cut from the crystal at rev-vdW-DF2's lattice (a = 5.210, c = 2.913 Å), and is 9.2 Å thick, with its lowest 58% of atoms held and N outermost. In rev-vdW-DF2 it had the lowest surface energy of 12 endings with the film's own formula, of 4 low-index faces that aren't polar, each in its smallest cell. In rev-vdW-DF2's tests of this slab with Cl, CO and an adatom, a finer k-mesh than the energies' moved an energy of adsorption by up to 0.02 eV (0.7%), a wider cell (where the site was the same) by 0.006 eV (0.3%), and more held layers by 0.03 eV (1.1%), where the percentages are of those energies' mean size. Vibrations are taken on a rigid slab, so by the reduced mass the stretch of a bond to one of its N, other than H's, can be a quarter or more too low. The film is taken to be this form of the crystal, though it may grow in another, or be amorphous.", "method": "Plane-wave PAW DFT. rev-vdW-DF2 made the structures and vibrations, from starts that learned potentials proposed, and r²SCAN+rVV10, optB88-vdW and RPBE are single points on those structures. optB88-vdW is close kin to rev-vdW-DF2, so their agreement shows little, and RPBE has no dispersion, so it binds large fragments too weakly. A star marks what is adsorbed. Each fragment is alone in its cell on a clean face, where a film that grows is crowded and rough. Energies are electronic, with no zero-point energy unless they say so. The slab is Ta84N84, with its lowest 98 atoms held, in a cell of 1.96 nm² by 27.5 Å, with a dipole correction. Its k-mesh is 2×2 shifted for structures and 2×2 shifted for energies, which are extrapolated from a Gaussian smearing of 0.2 eV. Each energy had a search for lower electronic states. rev-vdW-DF2's also tested for a magnet, and the other methods have spin only where it found one. Free molecules and solids were relaxed in rev-vdW-DF2 too, in cells and meshes of their own, and each method has one cutoff for them and the slab. Atoms count as bonded within 1.22 times the sum of their covalent radii plus 0.1 Å, and hollows of different stacking aren't told apart. Wavenumbers are with the slab held still, so by the reduced mass the stretch of a bond to one of its atoms is too low, by up to about half where that atom is much the lighter.", "search": "The learned potential PET-MAD relaxed 112 starts, which were made by docking it at random sites. It then tried 96 changes to the lowest. Another learned potential relaxed 144 more starts. DFT relaxed 4 of the proposed structures.", "known_errors": ["Against 9 binding energies of H, O and small molecules on Ru, Rh and Ir, derived from measurements, the mean absolute error was 0.33 eV (29% of the mean size) in rev-vdW-DF2, 0.49 (43%) in r²SCAN+rVV10, 0.33 (29%) in optB88-vdW and 0.29 (25%) in RPBE. In rev-vdW-DF2, all of them were too strong. RPBE's error is mostly that of NH₃ and two alkanes, which it binds too weakly or not at all. In rev-vdW-DF2, 7 differences between them of over 0.2 eV (0.61 on average) were 25% off, and 100% had the right sign. So rev-vdW-DF2 missed our pass mark (0.2 eV and 25%, with differences under 50% off and 85% right in sign). Trends between faces are barely tested. No measured case had a halogen, a precursor or a large ligand, or was on Mo or a compound.", "In all 26 whole reactions that were checked against tabulated enthalpies (of metal halides, carbonyls and RuO₄), all four methods put the way from the gaseous precursor to the film too far uphill, by a mean 1.6 to 1.9 eV a molecule (47% to 57% of the mean size). Their spread doesn't show this error, and how it's shared among the steps is unknown.", "A random 75 early fragments were searched again, about three times as hard and from another seed. In rev-vdW-DF2 that found a state over 0.1 eV lower (3% of a mean formation energy) in 6 of them, by at most 0.8 eV. The larger ones among them had had about 50 to 65 starts on PET-MAD, where later ones have 112."], "first_starts_that_became_something_else_on_PET-MAD": {"Ta((CH3)3CN)(N(CH3)2)* + NH3*": 5, "Ta((CH3)3CN)(NH3)* + N(CH3)2*": 1}, "formation_energy_eV": {"reaction": "Ta(solid) + 6 CH4(g) + 3 NH3(g) → Ta((CH3)3CN)(N(CH3)2)(NH3)* + 7.5 H2(g)", "rev-vdW-DF2": 0.33, "r²SCAN+rVV10": 0.52, "optB88-vdW": -0.05, "RPBE": 3.9, "range": "3.95 eV, 329% of their mean size (0.57 eV without RPBE)", "signs": "differ"}, "in_rev-vdW-DF2": {"bonded": "Ta to 1 N and 4 Ta; N to 1 Ta (×2)", "bonds_to_the_slab_Å": {"Ta1–N(s)": [2.13], "Ta1–Ta(s)": [2.77, 3.01, 3.27, 3.45], "N15–Ta(s)": [2.06], "N20–Ta(s)": [2.24]}, "own_bonds_Å": {"C2–C6": 1.54, "C6–C7": 1.53, "C6–C11": 1.54, "Ta1–N15": 2.01, "C6–N15": 1.49, "Ta1–N20": 2.17, "C16–N20": 1.49, "N20–C21": 1.48, "Ta1–N25": 2.23}, "bader_charge_e": 0.02, "bader_charges_e": {"Ta1": 1.57, "C2": -0.01, "C6": 0.35, "C7": 0.01, "C11": 0.02, "N15": -1.33, "C16": 0.25, "N20": -1.2, "C21": 0.3, "N25": -1.12}, "work_function_eV": {"clean": 4.27, "with_it": 3.23}, "d_band_centre_of_the_bonded_atoms_when_clean_eV": 0.9, "largest_move_of_a_slab_atom_Å": 0.2, "wavenumbers_cm-1": "44 63 75 94 98 107 111 129 153 177 179 190 207 215 235 246 256 260 265 294 303 320 353 388 393 425 468 486 489 612 635 686 762 878 893 895 913 930 1004 1011 1014 1059 1089 1125 1158 1193 1195 1203 1213 1336 1344 1370 1377 1406 1410 1415 1418 1426 1427 1434 1439 1446 1448 1453 1529 1563 2802 2856 2903 2929 2933 2937 2965 2971 2990 2994 2996 3011 3012 3013 3019 3028 3305 3408", "poses_and_their_eV_above_it_on_the_structures_mesh": [["Ta to 1 N and 4 Ta; N to 1 Ta (×2)", 0.0], ["Ta to 2 N and 4 Ta; C to 1 Ta; N to 2 Ta; N to 1 Ta", 0.45]], "structure_Å": "Ta1 0.00 0.00 1.34; C2 -1.96 -0.34 3.62; H3 -2.38 -0.30 4.63; H4 -2.11 -1.35 3.22; H5 -0.86 -0.15 3.74; C6 -2.60 0.70 2.69; C7 -4.08 0.35 2.51; H8 -4.60 1.14 1.95; H9 -4.57 0.27 3.50; H10 -4.20 -0.59 1.97; C11 -2.48 2.10 3.32; H12 -2.84 2.87 2.62; H13 -1.44 2.34 3.58; H14 -3.08 2.16 4.24; N15 -1.88 0.71 1.39; C16 1.78 -1.93 2.62; H17 2.32 -2.89 2.69; H18 2.51 -1.18 2.28; H19 1.43 -1.66 3.64; N20 0.64 -2.05 1.68; C21 -0.25 -3.10 2.20; H22 -1.18 -3.16 1.61; H23 0.24 -4.09 2.14; H24 -0.51 -2.90 3.25; N25 0.98 1.88 2.05; H26 0.31 2.67 2.02; H27 1.73 2.08 1.35; H28 1.40 1.87 2.98; Ta(s) 0.42 0.74 -1.30; Ta(s) -2.05 -1.70 -0.86; Ta(s) -2.21 1.65 -0.42; Ta(s) 1.27 -2.05 -0.47; N(s) 1.76 -0.08 0.15"}, "run_times": ["a search for a fragment's poses with the learned potential PET-MAD (196 atoms): 1,677 s on 16 vCPUs (Intel Xeon).", "relaxations with a learned potential, and not DFT (196 atoms): 52 s on one shared H100.", "rev-vdW-DF2 relaxation of a slab, 5 runs (168 to 196 atoms): 202 to 2,577 s each on 16 vCPUs (AMD EPYC, Intel Xeon).", "a run of the DFT code that needed more memory, 2 runs (168 to 196 atoms): 312 to 741 s each on 16 vCPUs (AMD EPYC, Intel Xeon).", "rev-vdW-DF2 single point on a slab, with a search for lower electronic states, 2 runs (168 to 196 atoms): 800 to 890 s each on 32 vCPUs (AMD EPYC).", "r²SCAN+rVV10 single point on a slab, with a search for lower electronic states, 2 runs (168 to 196 atoms): 783 to 1,000 s each on 16 vCPUs (Intel Xeon).", "optB88-vdW single point on a slab, with a search for lower electronic states, 2 runs (168 to 196 atoms): 212 to 496 s each on 16 vCPUs (AMD EPYC, Intel Xeon).", "RPBE single point on a slab, with a search for lower electronic states, 2 runs (168 to 196 atoms): 431 to 478 s each on 16 vCPUs (Intel Xeon).", "rev-vdW-DF2 single point on a slab, with a search for lower electronic states (168 atoms): 192 s on 16 vCPUs (AMD EPYC).", "rev-vdW-DF2 force constants of an adsorbate by finite differences in the DFT code, 5 runs (196 atoms): 3,411 to 7,786 s each on 16 vCPUs (AMD EPYC, Intel Xeon)."]}